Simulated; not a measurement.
{"formula": "Y2ScAl2", "space_group": "P4/mbm", "property": "Bader charges", "method": {"name": "r²SCAN, with Bader's analysis of the density", "program": "our DFT code", "known_error": "In our tests on over 100 crystals, our DFT code's and VASP's mean charges of an element differed by 0.01 e in the median, and by about 0.3 e at most, in perchlorates, where our DFT code's match a calculation with all the electrons."}, "notes": ["A Bader charge is not an oxidation state: in a salt it's usually smaller, and in an alloy it also counts how the atoms share the space.", "Our own script averages the atoms' charges, and gives any maximum of the density on a bond between two like atoms of a non-metal or metalloid to those atoms.", "Electrons between the atoms, as in an electride, count as an atom's unless the density has a maximum there."], "structure": {"cell": {"a": 7.653, "c": 4.314}, "sites": [["Y", "4g", 0.1757, 0.6757, 0], ["Sc", "2b", 0, 0, 0.5], ["Al", "4h", 0.3779, 0.8779, 0.5]], "relaxed_in": "r²SCAN", "starting_structure": "a calculated one from the Alexandria database"}, "values": {"mean_charges_e": {"Y": 1.43, "Sc": 0.96, "Al": -1.91}, "mean_basin_volumes_Å3": {"Y": 18.9, "Sc": 19.6, "Al": 34.5}}, "ground_state": {"method": "r²SCAN", "program": "our DFT code", "energy_above_hull_meV_per_atom": 25, "magnetic_order": "none"}, "run_times": {"this_property": ["Our DFT code, r²SCAN single point with Bader charges (10 atoms, 350 k-points): 24 s on 4 vCPUs (AMD EPYC)."]}}